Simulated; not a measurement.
{"formula": "Rb3Y2NpSe6", "space_group": "C2/m", "property": "relaxed structure and formation energy", "method": {"name": "r²SCAN+rVV10", "program": "dft", "known_error": "On compounds of Pa to Cm in our tests, with or without rVV10, it missed over 50 measured formation enthalpies by 0.07 to 0.08 eV per atom and 147 volumes by 2.2% on average."}, "notes": ["A learned potential took the relaxation's first steps, and DFT finished it. No distortion of lower symmetry was looked for, except any that an order of spins or orbitals brings, so the crystal may be unstable against one.", "The values with spin–orbit coupling rest on a further run, with no atom moved and the spins started along c. All the others leave it out. With Pa to Cm we haven't tested the coupling's effect on the formation energy against measurement, and it can differ much between functionals and between programs.", "The hull is built from a list of measured and predicted phases of these elements, in the same method. Most of those were relaxed by a learned potential and then loosely by DFT, which in a few left the potential's cell as it was.", "In our tests the cohesive energies of 22 transition metals missed by 0.4 eV per atom on average, and a compound carries its elements' errors in proportion.", "In our tests the cohesive energies of Th to Cm missed by up to 1 eV per atom.", "A label such as Rb1 counts that element's sites, in the structure's order.", "The formation energy is relative to bcc Rb, hcp Y (ferromagnetic in r²SCAN+rVV10, unlike the real metal; the moments lower that metal by about 40 meV per Y atom), α-Np and trigonal Se.", "Our list of phases has no other structure of this formula, so none was compared.", "A partly filled 5f shell has several states in r²SCAN, and a calculation can end in one that is up to 0.1 eV per atom above the lowest, with another gap and another ranking of the magnetic orders.", "The moments on neptunium are the spins alone, without the orbital moment, which opposes the spin and is usually as large or larger. The real moments on neptunium, and their order, may be quite different, or they may vanish.", "Neptunium has no stable isotope, so this crystal is radioactive.", "With spin–orbit coupling a gap in r²SCAN+rVV10 is usually too narrow, so it needn't be nearer the real one than the gap without.", "r²SCAN+rVV10 can choose the wrong magnetic order, or give one to a crystal that really has none."], "caution": "Some of these results are doubtful; see the notes after them.", "structure": {"cell": {"a": 7.349, "b": 12.741, "c": 8.271, "beta": 107.29}, "sites": [["Rb", "2a", 0, 0, 0], ["Rb", "4g", 0, 0.3346, 0], ["Y", "4h", 0, 0.1671, 0.5], ["Np", "2d", 0, 0.5, 0.5], ["Se", "4i", 0.2266, 0, 0.6988], ["Se", "8j", 0.2361, 0.3298, 0.6992]], "relaxed_in": "r²SCAN+rVV10", "before_relaxation": {"source": "a calculated one from the Alexandria database", "space_group": "C2/m", "cell": {"a": 7.414, "b": 12.817, "c": 8.367, "beta": 107.09}, "sites": [["Rb", "2a", 0, 0, 0], ["Rb", "4g", 0, 0.333, 0], ["Y", "4h", 0, 0.1659, 0.5], ["Np", "2d", 0, 0.5, 0.5], ["Se", "4i", 0.2284, 0, 0.6967], ["Se", "8j", 0.2342, 0.3317, 0.6961]]}}, "values": {"formation_energy_eV_per_atom": -1.958, "energy_above_hull_meV_per_atom": 2, "cohesive_energy_eV_per_atom": 4.65, "band_gap_eV": 1.2, "gap_is_direct": false, "least_direct_gap_eV": 1.23, "density_g_per_cm3": 5.14, "volume_Å3_per_atom": 30.81, "magnetic_order": "antiferromagnetic", "kind_of_order_is_decided_in_this_method": false, "net_moment_μB_per_formula_unit": 0.0, "formation_energy_with_spin_orbit_eV_per_atom": -1.94, "band_gap_with_spin_orbit_eV": 1.05, "dimensions_of_bonding": 3, "is_polar": false, "nearest_neighbours_Å": {"Y–Se": 2.89, "Np–Se": 2.95, "Rb–Se": 3.38}, "neighbours": {"Rb1": "6 Se (2 at 3.38 and 4 at 3.43 Å) [RbSe₆ octahedron, angles 76 to 104°]", "Rb2": "6 Se (2 at 3.39, 2 at 3.42 and 2 at 3.43 Å) [RbSe₆ octahedron, angles 76 to 104°]", "Y": "6 Se at 2.89 Å [YSe₆ octahedron, angles 85 to 93°]", "Np": "6 Se at 2.95 Å [NpSe₆ octahedron, angles 86 to 94°]", "Se1": "2 Y at 2.89 Å, 1 Np at 2.95 Å and 3 Rb (1 at 3.38 and 2 at 3.42 Å)", "Se2": "2 Y at 2.89 Å, 1 Np at 2.95 Å and 3 Rb (1 at 3.39 and 2 at 3.43 Å)"}, "lowest_mixture_of_other_formulas": [{"formula": "RbYSe2", "space_group": "R-3m", "share_of_atoms": 0.667, "formation_energy_eV_per_atom": -2.043, "structure_is_by_analogy": true}, {"formula": "RbNpSe2", "space_group": "R-3m", "share_of_atoms": 0.333, "formation_energy_eV_per_atom": -1.794, "structure_is_from": "Alexandria"}], "energy_above_that_mixture_meV_per_atom": 2}, "notes_on_the_results": {"notes": ["The lowest orders lie so close that the rougher and the final runs rank them differently, so the kind of order isn't decided.", "Through its 6 Se, Y shares edges with 3 Y and 3 Np. Through its 6 Se, Np shares edges with 6 Y. That count leaves out Rb.", "Its gap is called direct or indirect in the zone of the magnetic cell, which is twice as large as the crystal's primitive cell and folds its bands. r²SCAN puts the filled 5f levels of neptunium too high and the empty ones too low, so the real gap may be much wider than r²SCAN's.", "Its band edges weren't searched for again with spin–orbit coupling, so its gap with that may be too wide."]}, "run_times": {"relaxation_and_ground_state": ["The learned potential PET-OMat, first guess at the structure, which DFT may not use (12 atoms): 11 s on 4 vCPUs (AMD EPYC).", "r²SCAN+rVV10 single point, 7 runs (12 atoms, spin-polarised): from 41 s (32 k-points, light settings) to 2.3 min (3×3×3 k-mesh) on 4 vCPUs, summing to 9.1 min.", "r²SCAN+rVV10 single point, 10 runs (spin-polarised): from 24 s (24 atoms, 12 k-points, light settings) to 5.8 min (24 atoms, 72 k-points) on 16 vCPUs, summing to 15 min.", "r²SCAN+rVV10 relaxation, 3 runs (spin-polarised): from 2.6 min (24 atoms, 12 k-points, 4 steps) to 6.7 min (24 atoms, 72 k-points, 4 steps) on 16 vCPUs, summing to 12 min.", "r²SCAN+rVV10 single point with band energies, 3 runs (24 atoms, spin-polarised): from 75 s (8 k-points, bands at 9 k-points) to 4.3 min (72 k-points, bands at 17 k-points) on 16 vCPUs, summing to 7.5 min.", "r²SCAN+rVV10+SOC single point with band energies (24 atoms, 8 k-points, bands at 9 k-points): 37 min on 16 vCPUs (Intel Xeon).", "Together these used 20 vCPU-hours."]}}